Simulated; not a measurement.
{"formula": "SrZnO2", "space_group": "P3_121", "property": "elastic stiffness", "method": {"name": "r²SCAN, from the stresses under strains of about 1% with the atoms relaxed, at 0 K", "program": "dft", "known_error": "In our tests of r²SCAN on semiconductors and insulators without moments, the bulk modulus was typically 6% from the measured one (167 crystals), and the shear modulus 4%, mostly too high (57)."}, "notes": ["The constants are the independent ones, in Voigt's notation, with x along a and y in the plane of a and b.", "The first three moduli are a polycrystal's, as Hill's means of Reuss's and Voigt's bounds, and they give the sound speeds and the Debye temperature. The hydrostatic bulk modulus is a single crystal's, in the limit of zero pressure. The minimum conductivity is Cahill's estimate of what vibrations alone would carry in the same solid fully disordered, at high temperature, and isn't the crystal's.", "An elastically stable crystal can still have unstable vibrations.", "The remaining notes are on the crystal's structure and ground state.", "The gap in r²SCAN is typically 20 to 30% too narrow, by our tests."], "values": {"bulk_modulus_GPa": 102, "shear_modulus_GPa": 32.8, "young_modulus_GPa": 88.9, "poisson_ratio": 0.36, "elastically_stable": true, "elastic_constants_GPa": {"C11": 152, "C12": 94.1, "C13": 74.4, "C33": 137, "C44": 35.0, "C14": 2.6}, "density_g_per_cm3": 5.06, "hydrostatic_bulk_modulus_GPa": 102, "bulk_modulus_bounds_GPa": [102, 103], "shear_modulus_bounds_GPa": [32.5, 33.1], "universal_anisotropy_index": 0.1, "bulk_over_shear_modulus": 3.12, "young_moduli_along_x_y_z_GPa": [85.8, 85.8, 92.2], "linear_compressibilities_along_x_y_z_per_TPa": [2.76, 2.76, 4.3], "longitudinal_sound_speed_km_per_s": 5.38, "transverse_sound_speed_km_per_s": 2.55, "mean_sound_speed_km_per_s": 2.87, "debye_temperature_K": 345, "minimum_lattice_thermal_conductivity_W_per_m_K": 0.95}, "structure": {"cell": {"a": 5.681, "c": 6.517}, "sites": [["Sr", "3a", 0.3485, 0, "1/3"], ["Zn", "3b", 0.4061, 0, "5/6"], ["O", "6c", 0.0986, 0.6866, 0.9464]], "relaxed_in": "r²SCAN", "starting_structure": "a calculated one from the Alexandria database"}, "ground_state": {"method": "r²SCAN", "program": "dft", "energy_above_hull_meV_per_atom": 27, "magnetic_order": "none"}, "notes_on_the_results": {"notes": ["The remaining notes are on the crystal's structure and ground state.", "The crystal lies 27 meV per atom above another structure of this formula, a measured one (COD 1540012) in space group Pnma."]}, "run_times": {"this_property": ["r²SCAN relaxation in a fixed cell for the elastic constants, 4 runs (12 atoms, 5×5×5 k-mesh): from 13 s (5 steps) to 15 s (4 steps) on 16 vCPUs (AMD EPYC), summing to 55 s.", "r²SCAN relaxation in a fixed cell for the elastic constants (12 atoms, 5×5×5 k-mesh, 2 steps): 19 s on 4 vCPUs (AMD EPYC).", "Together these used 16 vCPU-minutes."]}}